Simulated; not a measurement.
{"material": "amorphous In₆₀Zn₂₇Ga₁₃ oxide", "nominal_atomic_percent": {"Ga": 5.5, "In": 25.37, "O": 57.72, "Zn": 11.42}, "how_its_cells_were_made": "The learned potential PET-MAD-S 1.6 cooled 6 melts of about 100 atoms (starting temperature 2900 to 3300 K) at 65 to 210 K/ps, with its pressure corrected to DFT's, to 45% of their starting temperature, and then to 300 K in a few ps. VASP, in r²SCAN+rVV10 without spin, then relaxed each glass's atoms and volume at 0 K. Springs kept the hot anions from pairing. So fast a quench leaves more disorder than a real glass has, and the composition may really crystallise or unmix.", "cell": "Number 1 of 6. One cell's values scatter about the glass's.", "atoms_in_the_cell": {"Ga": 5, "In": 25, "O": 56, "Zn": 11}, "structure": {"method": "A learned potential's quench, last relaxed in r²SCAN+rVV10 by our DFT code.", "cubic_cell_side_angstrom": 10.792, "positions_angstrom": {"Ga": [[0.66, 4.14, 6.78], [0.07, 5.39, 1.13], [5.37, 7.97, 2.11], [8.59, 5.11, 2.62], [5.55, 10.75, 4.29]], "In": [[7.75, 8.13, 4.62], [7.87, 10.45, 1.74], [3.59, 4.6, 5.95], [2.48, 1.29, 5.89], [0.37, 2.81, 9.66], [8.07, 7.2, 10.76], [6.77, 2.63, 0.8], [4.34, 7.91, 9.96], [2.59, 5.36, 9.79], [2.93, 2.89, 0.88], [9.64, 7.01, 7.81], [8.62, 4.93, 5.71], [6.19, 6.45, 7.69], [2.15, 8.11, 1.78], [8.04, 4.0, 8.84], [4.36, 2.11, 8.79], [9.94, 9.77, 9.99], [10.74, 10.36, 3.16], [2.45, 7.19, 6.99], [9.93, 0.96, 6.99], [6.45, 2.35, 6.39], [0.4, 6.52, 4.32], [4.65, 9.67, 7.05], [7.02, 10.38, 9.13], [4.63, 0.14, 1.11]], "O": [[3.4, 0.74, 10.34], [6.95, 4.65, 1.55], [9.05, 6.43, 4.07], [5.88, 8.67, 8.52], [4.48, 2.95, 6.83], [7.74, 4.09, 4.02], [3.35, 0.51, 7.55], [9.95, 7.75, 9.65], [9.98, 10.67, 1.15], [8.67, 9.69, 3.58], [0.69, 0.23, 9.44], [0.39, 2.5, 7.65], [9.79, 4.91, 7.58], [2.72, 3.22, 9.56], [10.66, 4.56, 5.11], [10.35, 1.59, 3.6], [4.54, 4.38, 4.06], [9.03, 2.74, 10.08], [1.85, 10.17, 2.02], [7.71, 6.05, 9.1], [7.94, 7.09, 6.48], [5.96, 0.85, 7.86], [2.03, 5.22, 7.62], [0.75, 8.51, 3.73], [0.91, 2.17, 0.75], [8.57, 2.23, 6.11], [0.58, 4.84, 10.29], [0.68, 0.16, 5.82], [6.03, 3.42, 9.79], [1.24, 6.18, 2.32], [4.17, 8.98, 0.93], [3.85, 0.76, 4.38], [2.36, 7.29, 10.63], [0.38, 7.62, 6.48], [6.98, 4.37, 7.02], [7.95, 9.27, 10.75], [8.07, 1.73, 2.11], [2.39, 6.15, 4.99], [4.63, 5.98, 9.16], [4.59, 6.5, 6.38], [10.12, 4.06, 2.24], [9.28, 6.35, 1.35], [3.72, 4.86, 0.87], [6.44, 1.54, 4.47], [6.01, 9.4, 5.44], [6.29, 7.09, 3.53], [6.03, 7.15, 0.57], [3.13, 8.67, 8.37], [2.39, 3.32, 2.87], [5.9, 9.9, 2.62], [3.79, 7.24, 2.82], [3.17, 8.85, 5.69], [8.92, 10.44, 8.23], [1.96, 3.22, 5.59], [6.47, 0.59, 0.12], [4.78, 2.13, 1.73]], "Zn": [[8.36, 2.07, 4.07], [9.94, 2.14, 1.62], [0.7, 3.21, 3.81], [1.25, 9.18, 5.49], [5.5, 5.19, 0.08], [4.13, 7.43, 4.69], [2.36, 10.35, 8.91], [6.1, 5.1, 3.34], [4.17, 2.53, 3.59], [3.07, 5.26, 2.78], [1.41, 0.33, 0.49]]}}, "density": {"method": "The volume that VASP's r²SCAN+rVV10 gave after the learned potential's quench.", "known_error": "It was 4% from the measured density (root mean square) in 45 oxide glasses and dense films.", "g_per_cm3": 6.39}, "thermal_conductivity": {"method": "Calculated by the harmonic theory of Allen and Feldman, in r²SCAN+rVV10 without spin, by our plane-wave PAW DFT code. That relaxed the cell's atoms again at its volume, to 0.003 eV/Å, and found its force constants by perturbation theory, at 500 eV and Γ. They were interpolated to 4×4×4 wavevectors, with the long-ranged forces of the Born charges. A mode's diffusivity sums its couplings to the others by the heat flux, and we gave that sum's delta function a Gaussian's standard deviation of 1 meV, which is four spacings of the lower half of the modes. The modes have Bose–Einstein statistics, and the structure is frozen at every temperature. Anharmonicity, the long free paths of sound waves, any electrons' heat and a film's interfaces are left out.", "known_error": "It usually reads low, and it failed its check on films. For about 55 bulk oxide glasses at room temperature, it gave a median 0.8 of the measured value, and 0.65 to 1.1 for eight in ten. About a quarter of those were measured as diffusivities, which we multiplied by our own heat capacities. For 19 oxide and nitride films the median was 0.8 too, but that range was 0.5 to 1.6, and it predicted the changes between one laboratory's films no better than assuming none. In–Zn and In–Ga–Zn oxides read 0.45 to 0.75, and no oxide of Hf or Zr could be checked. Other temperatures are nearly unchecked, and the cold values can be much lower still, as Si₃N₄'s was at 100 K.", "at_300_k_w_per_m_k": 0.767, "along_x_y_and_z_at_300_k_w_per_m_k": [0.786, 0.756, 0.758], "by_temperature_w_per_m_k": {"100 K": 0.434, "150 K": 0.569, "200 K": 0.661, "250 K": 0.724, "300 K": 0.767, "400 K": 0.817, "500 K": 0.845, "600 K": 0.86}}, "dielectric_response": {"method": "Perturbation theory in r²SCAN+rVV10 by our DFT code, on a shifted 2×2×2 mesh, with the ions' part from the harmonic modes at Γ. One soft mode can dominate that part in a cell.", "known_error": "These weren't themselves checked against measurements. In 356 oxide cells both constants were a median 2% above those of a method in VASP, whose static constant erred by about 25% against measured oxides. That one was 1.6 to 1.8 times too high for five of nine films with much La or Zr, and only 0.4 to 0.6 of the four highest measured constants, those of Nb₂O₅, SrTa₂O₆, LaLuO₃ and a bismuth borate.", "electronic_dielectric_constant": 4.39, "static_dielectric_constant": 16.4, "mean_born_charges_e": {"Ga": 2.94, "In": 3.2, "O": -2.12, "Zn": 2.17}}, "notes_on_the_results": {"remarks": ["1 of the 6 melts showed Bragg peaks at first, and ended amorphous only when cooled again, faster."]}, "run_times": ["r²SCAN+rVV10 relaxation, perturbation theory with a field and Allen–Feldman sums in our DFT code (97 atoms): 609 s on 16 vCPUs (AMD EPYC)."]}